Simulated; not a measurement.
{"formula": "K(NH3)2Cl", "space_group": "C2/c", "property": "refractive index and optical absorption", "method": {"name": "r²SCAN+rVV10 by independent particles, moved to HSE06's gap, without excitons, local fields, phonons or spin–orbit coupling", "program": "dft", "known_error": "In our tests on 54 crystals with direct gaps over 1.2 eV, it missed the refractive index measured below the gap by 3% on average, while Abbe numbers were about a quarter too high, and absorption near the edge was often only half the measured."}, "notes": ["Local fields would lower the index and the absorption most for light polarised perpendicular to its layers. In our tests on four layered semiconductors, that index less the one within the layers was 0.2 to 0.6 too high, so a large birefringence may be half the real one, and a small one many times too small or of the wrong sign.", "The onsets rest on HSE06's gap, which is too narrow in such halides, and leave out excitons, which lower a real edge and so take back part of that error. In our tests on five, that gap lay from 1.5 eV under the measured edge of absorption to 0.3 above it.", "The remaining notes are on the crystal's structure and ground state.", "The gap in r²SCAN+rVV10 is typically 20 to 30% too narrow, by our tests."], "structure": {"cell": {"a": 6.285, "b": 12.637, "c": 6.304, "beta": 116.12}, "sites": [["K", "4e", 0, 0.2191, 0.25], ["N", "8f", 0.2234, 0.0855, 0.667], ["H", "8f", 0.0486, 0.0727, 0.6179], ["H", "8f", 0.2035, 0.4864, 0.3353], ["H", "8f", 0.2064, 0.3936, 0.1585], ["Cl", "4e", 0, 0.6645, 0.25]], "relaxed_in": "r²SCAN+rVV10", "starting_structure": "a calculated one from the Alexandria database"}, "values": {"refractive_index_at_long_wavelengths": 1.56, "electronic_permittivity": 2.43, "refractive_index_at_589_nm": 1.57, "refractive_index_at_589_nm_by_polarisation": {"at 15° from a": 1.56, "along b": 1.57, "at 41° from c": 1.59}, "birefringence_at_long_wavelengths": 0.02, "birefringence_at_589_nm": 0.022, "abbe_number": 53, "onset_of_direct_absorption_at_1_per_μm_eV": 6.07, "onset_above_band_gap_eV": 0.08, "onset_of_direct_absorption_at_10_per_μm_eV": 6.89, "direct_absorption_at_589_nm_per_μm": 0, "efficiency_of_an_ideal_solar_cell_0.5_μm_thick_by_direct_absorption_percent": 0.0}, "ground_state": {"method": "r²SCAN+rVV10", "program": "dft", "energy_above_hull_meV_per_atom": 27, "magnetic_order": "none"}, "notes_on_the_results": {"notes": ["Every transition is moved up by 0.91 eV, which makes the least direct gap 6.04 eV, as in HSE06. The band gap in HSE06 is 5.99 eV, and without phonons nothing is absorbed between the two.", "The transition across r²SCAN+rVV10's least direct gap, at Γ, is allowed: its Kane energy 2|p|²/m is 1.86 eV, as a mean over polarisations. That is summed over the 2 transitions within about 0.03 eV of the lowest. Another strong transition lies only 0.04 eV higher, and isn't counted.", "Some polarisation reaches 1 per μm at 6.04 eV, and at 6.45 eV all of them do, a spread of 0.41 eV. The first polarisation lies nearly perpendicular to the ab plane and the last at 5° from a, 89° apart.", "Up to 13 eV, the mean ε₂, smoothed by 0.1 eV, has peaks of 2.7 at 9.3 eV and 2.8 at 11.0 eV."]}, "run_times": {"this_property": ["HSE06 single point with band energies (20 atoms, 3×3×3 k-mesh, bands at 8 k-points): 11 s on 16 vCPUs (Intel Xeon).", "r²SCAN+rVV10 single point with independent-particle optics (20 atoms, 90 k-points, 85 bands, k·p interpolation between the k-points): 29 s on 16 vCPUs (Intel Xeon).", "r²SCAN+rVV10 single point with independent-particle optics (20 atoms, 90 k-points, 1 k-point for the optics, 35 empty bands): 8 s on 16 vCPUs (Intel Xeon).", "Together these used 13 vCPU-minutes."]}}